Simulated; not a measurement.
{"formula": "NbFe6Al5", "space_group": "Immm", "property": "magnetic ground state among collinear orders", "method": {"name": "r²SCAN", "program": "dft", "known_error": "On metals of V to Ni other than oxides and halides in our tests, it told rightly whether a magnet has a net moment or is an antiferromagnet in 82 of 96, made strong magnets' net moments 14% too large on average, and gave moments to 13 of 22 that have no magnetic order. Its competing phases and elements may have used any of our builds. Put on one zero, their energies agreed within 0.13 meV per atom in nine of ten, but about one magnetic run in fifty ended in another state."}, "notes": ["The moments are spins alone, and a site's is that within a sphere whose radius is about 0.4 of its atom's shortest bond.", "A label such as Fe1 counts that element's sites, in the structure's order.", "r²SCAN puts the magnetic metals Cr, Fe and Co too low in energy beside many of their compounds, so one that has been made can seem unstable, most of all where that element is among its competing phases.", "Plain r²SCAN's moments in the antiferromagnetic metals that we tested were about right where the measured ones are large, but 1 to 2 μB too high where those are about 2 μB or less. Plain r²SCAN also gives moments, small or large, to many metals that have no magnetic order."], "caution": "Some of these results are doubtful; see the notes after them.", "structure": {"cell": {"a": 4.233, "b": 5.739, "c": 12.652}, "sites": [["Nb", "2a", 0, 0, 0], ["Fe", "4h", 0, 0.2344, 0.5], ["Fe", "8l", 0, 0.2634, 0.1677], ["Al", "2d", 0.5, 0, 0.5], ["Al", "4i", 0, 0, 0.3287], ["Al", "4j", 0.5, 0, 0.162]], "relaxed_in": "r²SCAN", "starting_structure": "a calculated one from the Alexandria database"}, "values": {"magnetic_order": "antiferromagnetic", "kind_of_order_is_decided_in_this_method": true, "net_moment_μB_per_formula_unit": 0.0, "site_moments_μB": {"Nb": [0.04, -0.04], "Fe1": [1.96, -1.96], "Fe2": [2.1, -2.1]}, "list_of_orders": [{"order": "the ground state's order (spins opposed in none of the Fe2–Fe2 pairs at 2.61 Å, none of the Fe1–Fe1 pairs at 2.64 Å, all of the Fe2–Fe2 pairs at 2.98 Å, all of the Fe1–Fe2 pairs at 3.06 Å and none at 4.25 Å)", "energy_meV_per_magnetic_atom": -28}, {"order": "spins opposed in none of the Fe2–Fe2 pairs at 2.61 Å, none of the Fe1–Fe1 pairs at 2.64 Å, half of the Fe2–Fe2 pairs at 2.98 Å, half of the Fe1–Fe2 pairs at 3.06 Å and all at 4.25 Å", "energy_meV_per_magnetic_atom": -21}, {"order": "spins opposed in none of the Fe2–Fe2 pairs at 2.61 Å, none of the Fe1–Fe1 pairs at 2.64 Å, half of the Fe2–Fe2 pairs at 2.98 Å, half of the Fe1–Fe2 pairs at 3.06 Å and none at 4.25 Å", "energy_meV_per_magnetic_atom": -11.6}, {"order": "spins opposed in none of the Fe2–Fe2 pairs at 2.61 Å, none of the Fe1–Fe1 pairs at 2.64 Å, none of the Fe2–Fe2 pairs at 2.98 Å, all of the Fe1–Fe2 pairs at 3.06 Å and all at 4.25 Å", "energy_meV_per_magnetic_atom": 0}, {"order": "spins opposed in all of the Fe2–Fe2 pairs at 2.61 Å, all of the Fe1–Fe1 pairs at 2.64 Å, none of the Fe2–Fe2 pairs at 2.98 Å, none of the Fe1–Fe2 pairs at 3.06 Å and none at 4.25 Å", "energy_meV_per_magnetic_atom": 38}]}, "ground_state": {"method": "r²SCAN", "program": "dft", "energy_above_hull_meV_per_atom": 116}, "notes_on_the_results": {"notes": ["By their coarse meshes of k-points, the list's energies can be several meV off.", "Spins are parallel out to 2.72 Å, and opposed in all of the Fe2–Fe2 pairs at 2.97 Å and in all of the Fe1–Fe2 pairs at 3.00 Å. The spins form alternating (100) layers, 2.1 Å apart.", "This is the lowest state found from 33 collinear starts. The list's distances and energies, per Fe, are from rougher runs with fewer k-points, on the structure relaxed from parallel spins. With the two compared states relaxed and with the full k-points, this state lies 37 meV per Fe below the state that parallel spins led to. Some spins of a parallel start turned over by themselves, so there is no relaxed parallel state to compare with. The list leaves out further states, from −8.7 up."]}}